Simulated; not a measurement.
{"formula": "C8H14Cl2N2O2Pd", "space_group": "P-1", "property": "orbital make-up of the electronic states", "method": {"name": "r²SCAN+rVV10, with Löwdin's projections of the states", "program": "our DFT code", "known_error": "In our tests on 61 crystals, our DFT code and VASP agreed within 0.05 eV on a centre and 1 point on a share nine times in ten, but another choice of orbitals often changes a share by 10 to 60% of itself, and typically moves a centre by 0.1 eV, or by 0.3 for an early metal's d and 0.7 for a metal's p."}, "notes": ["Our DFT code projects the states on free atoms' orbitals, made orthogonal by Löwdin's method, and our own script averages over energy, so counts and shares are approximate.", "A shell's centre is the mean energy of the middle 80% of its filled states, over all its element's atoms, and its marks are the means around their 10% and 90% points. Its count includes its share of the bonds, so a formally empty shell has one too.", "Energies are from the valence-band top, and states are counted down to −12 eV. A shell may have gaps between its marks, so its centre is a mean and needn't be a level. Weight in a distant band can pull a mark far out, and the centre too.", "The shares of the highest filled and the lowest empty state are means over any states that are degenerate with them. Those within 0.3 eV can differ, since a flatter band nearby can outweigh that state.", "The rest of the states lies in shells that aren't named, such as most elements' outer s, or in no orbital, as between the atoms. Most metals' empty p shells aren't projected on, so their neighbours' counts and shares take in part of that weight.", "The remaining notes are on the crystal's structure and ground state.", "In a crystal of molecules, the gap in r²SCAN+rVV10 was typically 35 to 45% narrower than by G₀W₀ in our tests."], "caution": "Some of these results are doubtful; see the notes after them.", "values": {"filled_shells": {"N 2p": {"electrons_per_atom": 3.7, "centre_eV": -4.98, "lower_mark_eV": -10.0, "upper_mark_eV": -1.0}, "H 1s": {"electrons_per_atom": 0.7, "centre_eV": -5.54, "lower_mark_eV": -9.4, "upper_mark_eV": -2.8}, "Pd 4d": {"electrons_per_atom": 8.7, "centre_eV": -1.6, "lower_mark_eV": -4.6, "upper_mark_eV": -0.2}, "C 2p": {"electrons_per_atom": 2.7, "centre_eV": -5.64, "lower_mark_eV": -9.0, "upper_mark_eV": -3.3}, "O 2p": {"electrons_per_atom": 4.4, "centre_eV": -5.39, "lower_mark_eV": -10.1, "upper_mark_eV": -1.8}, "Cl 3p": {"electrons_per_atom": 5.5, "centre_eV": -1.79, "lower_mark_eV": -3.8, "upper_mark_eV": -0.3}}, "shares_within_0.3_eV_of_the_valence_band_top_percent": {"Pd 4d": 47, "Cl 3p": 38, "N 2p": 5, "C 2p": 4, "O 2p": 3, "H 1s": 2, "the rest": 2}, "shares_within_0.3_eV_of_the_conduction_band_bottom_percent": {"Pd 4d": 45, "Cl 3p": 26, "N 2p": 12, "C 2p": 2, "O 2p": 1, "H 1s": 1, "the rest": 12}, "shares_of_the_highest_filled_state_percent": {"Pd 4d": 48, "Cl 3p": 47, "N 2p": 1, "C 2p": 1, "O 2p": 1, "the rest": 1}, "shares_of_the_lowest_empty_state_percent": {"Pd 4d": 45, "Cl 3p": 26, "N 2p": 11, "C 2p": 3, "O 2p": 1, "the rest": 14}}, "structure": {"cell": {"a": 7.353, "b": 8.4, "c": 9.39, "alpha": 85.25, "beta": 81.33, "gamma": 84.96}, "sites": [["N", "2i", 0.0911, 0.7727, 0.0551], ["N", "2i", 0.3926, 0.2888, 0.5546], ["H", "2i", 0.0241, 0.2667, 0.7266], ["H", "2i", 0.0371, 0.4103, 0.171], ["H", "2i", 0.0884, 0.0568, 0.5829], ["H", "2i", 0.1484, 0.3386, 0.8543], ["H", "2i", 0.1823, 0.5029, 0.2699], ["H", "2i", 0.1697, 0.2952, 0.4372], ["H", "2i", 0.2834, 0.9506, 0.4896], ["H", "2i", 0.369, 0.8609, 0.8582], ["H", "2i", 0.3193, 0.6966, 0.7688], ["H", "2i", 0.3775, 0.1953, 0.3561], ["H", "2i", 0.3693, 0.8526, 0.2145], ["H", "2i", 0.414, 0.1819, 0.8919], ["H", "2i", 0.4764, 0.6536, 0.2097], ["H", "2i", 0.497, 0.6711, 0.88], ["Pd", "1a", 0, 0, 0], ["Pd", "1h", 0.5, 0.5, 0.5], ["C", "2i", 0.0115, 0.3247, 0.8276], ["C", "2i", 0.108, 0.5172, 0.177], ["C", "2i", 0.2268, 0.6847, 0.9926], ["C", "2i", 0.2356, 0.0592, 0.5439], ["C", "2i", 0.2894, 0.2155, 0.4582], ["C", "2i", 0.3623, 0.7317, 0.8679], ["C", "2i", 0.4071, 0.1937, 0.6673], ["C", "2i", 0.4992, 0.2203, 0.7912], ["O", "2i", 0.2457, 0.5331, 0.0472], ["O", "2i", 0.3285, 0.0558, 0.672], ["Cl", "2i", 0.1464, 0.0934, 0.1734], ["Cl", "2i", 0.2053, 0.6257, 0.5279]], "relaxed_in": "r²SCAN+rVV10", "starting_structure": "a measured one from the Crystallography Open Database"}, "ground_state": {"method": "r²SCAN+rVV10", "program": "our DFT code", "energy_above_hull_meV_per_atom": 217, "magnetic_order": "none"}, "notes_on_the_results": {"notes": ["What a shell has below the lowest energy that is counted, as in the 2s bands of N, O and F, is left out, so its count can be short. That limit may run through a band here, so the marks and centres of N 2p and O 2p may depend on it.", "The remaining notes are on the crystal's structure and ground state.", "Its volume ends 6% smaller than in the measured structure from which it began. The calculation leaves out thermal and zero-point expansion."]}, "run_times": {"this_property": ["Our DFT code, r²SCAN+rVV10 single point with density of states (58 atoms, 36 k-points, 336-point k-mesh for the density of states): 2.3 min on 16 vCPUs (Intel Xeon)."]}}